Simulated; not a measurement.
{"formula": "Ta4AlC3", "space_group": "P6_3/mmc", "property": "the optical frequencies, with the atoms that move in each", "method": {"name": "lattice dynamics at Γ, starting from the crystal as relaxed in BEEF-vdW", "program": "VASP 6.6.1", "run_in": "BEEF-vdW", "as_run": ["VASP calculated the vibrations at Γ from displacements in BEEF-vdW, for the relaxed crystal."], "in_general": "The harmonic frequencies at the zone centre of the primitive cell are calculated in the ground state's own method and magnetic order, for a metal or an insulator. They leave out the longitudinal shift, anharmonicity and the rest of the zone, so they can't show that a crystal is stable. Against 15 or more crystals' measurements, r²SCAN's and HSE06's highest frequency was typically 2 or 3% off, more if soft. Our DFT code gives the force constants, or VASP the forces on displaced atoms, from which our own scripts take them. The scripts impose the crystal's symmetry and the acoustic sum rule, and find the modes.", "caveats": ["Two forms have this group. This is α, of the Ti₄AlN₃ type, and β is calculated apart."]}, "notes": ["VASP calculated the vibrations at Γ from displacements in BEEF-vdW, for the relaxed crystal."], "structure": {"cell": {"a": 3.135, "c": 24.262}, "sites": [["Ta", "4e", 0, 0, 0.1574], ["Ta", "4f", "1/3", "2/3", 0.0552], ["Al", "2c", "1/3", "2/3", 0.25], ["C", "2a", 0, 0, 0], ["C", "4f", "1/3", "2/3", 0.6079]], "relaxed_in": "BEEF-vdW", "starting_structure": "a measured one from the Crystallography Open Database"}, "values": {"lowest_optical_vibration_at_Γ_in_cm⁻¹": 40, "highest_vibration_at_Γ_without_the_longitudinal_shift_in_cm⁻¹": 668}, "notes_on_the_results": {"notes": ["Optical vibrations at Γ in cm⁻¹, each with the element that has the largest share of its kinetic energy: 40 (×2, 95% Ta), 59 (95% Ta), 64 (×2, 91% Ta), 80 (×2, 97% Ta), 98 (91% Ta), 116 (×2, 93% Ta), 121 (×2, 96% Ta), 123 (×2, 99% Ta), 126 (×2, 100% Ta), 127 (98% Ta), 173 (95% Ta), 176 (×2, 90% Al), 176 (×2, 90% Al), 186 (100% Ta), 202 (98% Ta), 208 (100% Ta), 334 (92% Al), 335 (91% Al), 546 (×2, 97% C), 546 (×2, 97% C), 595 (95% C), 596 (95% C), 637 (98% C), 637 (97% C), 638 (×2, 98% C), 639 (×2, 97% C), 641 (×2, 98% C), 642 (×2, 97% C), 666 (100% C), 668 (100% C).", "Each element's frequency in cm⁻¹, if one of its atoms moved in every primitive cell, all in step, with the other atoms held, as a root mean square over sites and directions: Ta 146, Al 233 and C 611. That leaves out the forces between an atom and its own copies, the nearest 3.1 Å away, so an atom that moved alone could be far faster. The root mean square of all the frequencies at Γ, with the three acoustic ones as zero, is 397 cm⁻¹."]}, "run_times": {"this_calculation": ["VASP, BEEF-vdW forces in one displaced cell for Γ phonons, 9 runs (16 atoms, 512 k-points): 7.1 to 28 min each on 16 vCPUs, summing to 2.3 h."]}}